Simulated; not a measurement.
{"property": "formation energy and charge levels of a defect in a 2D semiconductor or insulator", "host": "monolayer GeSe (puckered)", "formula": "GeSe", "defect": "Ge on a site of Se beside a vacancy on a site of Se in the same plane of atoms", "symbol": "Ge_Se–v_Se", "series": ["Atoms on a site of Se, beside a vacancy on a site of Se in the same plane of atoms, in monolayer GeSe, with what is put in changing", "Monolayers with Ge on the site of an anion beside a vacancy on the site of an anion in the same plane of atoms, with the host changing"], "method": "Plane-wave PAW DFT in our DFT code, on a free-standing monolayer that repeats only in its plane, with no symmetry and no vibrations. r²SCAN+rVV10 made 93 rough relaxations in a cell of 48 sites at one k-point, from different sites, remade bonds, random moves and net spins, and from the lowest neutral shapes among 120 relaxations in a learned potential. The search had no starts from the learned potential PET-MAD. In 3,051 other cases its starts gave a neutral form over 0.1 eV (4% of a typical gap) below the other first starts' in 1.0%, and such a form of another defect in 2.4%. That test covered only neutral states. r²SCAN+rVV10 relaxed the lowest few at each charge in the main cell of 100 sites at Γ, and HSE06, which has no dispersion here, relaxed the lowest few of those, and each charge's shape at the next. r²SCAN+rVV10 also tried HSE06's lowest. rev-vdW-DF2 relaxed only r²SCAN+rVV10's lowest, or failing that HSE06's. Each of these three functionals has its own lattice, which is held. Forces were brought under 0.025 eV/Å. The charges from −2 to +2 were tried. The screened hybrid is a single point on HSE06's structure. It is r²SCAN with a share of exact exchange that follows the sheet's calculated screening, from 8% at short range to 100% at long range. Spin–orbit coupling is only in the values that name it, which are single points with any moment along the normal. Each listed charge's lowest state in the main cell was tested by our DFT code's search for lower electronic states. A charged cell is corrected to a lone defect by our own form of the dielectric-slab correction (after Komsa and others, Phys. Rev. X 4, 031044), with r²SCAN+rVV10's static polarisabilities and the far atoms' potentials.", "lab_check_and_known_error": "This kind missed its lab check for levels, sites and ionisation energies, and passed it for the type of doping. The levels were measured by tunnelling in Mo and W dichalcogenides on substrates, while these sheets are free, and are themselves uncertain by 0.1 to 0.35 eV. With spin–orbit shifts added, HSE06's one-electron levels missed 21 measured depths by 0.30 eV on average (14% of the gap, against a mark of 10%), mostly by being shallower, and ordered 87% of clearly different pairs rightly. Its charge transition levels missed 12 by 0.29 eV (15%), the screened hybrid's by 0.27 (14%), and both ordered only 55% rightly. HSE06 had the measured type of doping in 24 of 26 cases, and the site, shape or spin in 10 of 14, some of them measured on thicker crystals, and two hosts' ionisation energies missed by 3% on average. Before doubtful measurements were set aside those were 25 of 29, 10 of 15 and, for three hosts, 6%. No formation energy was checked against a measurement. In r²SCAN+rVV10, and mostly in Mo and W dichalcogenides, a cell about twice as large moved formation energies and levels by 0.02 eV on average (under 1% of the mean energy or gap), though a shallow carrier's can move by 0.2. In that functional VASP repeated 49 formation energies to 0.02 eV on average (0.7% of their mean size), and 99 levels to under 0.01 eV (0.3% of the gap). In 59 cases from across this kind, a search with three times the starts found an HSE06 state that was over 0.1 eV lower (4% of a typical gap) at 10 of 195 charges, by up to 0.85 eV, though at none in a Mo or W dichalcogenide.", "definitions": "A defect counts as named while its guests stay near their sites and no other atom leaves its own by most of a bond. Other defects of the same atoms, such as swaps, weren't searched in full. Charge transition levels are thermodynamic, between the lowest shapes and spins found at each charge, and include the weakly screened energy of charging a sheet in vacuum. Of the band gaps, only the screened hybrid's and G₀W₀'s have that energy too, so a level just beyond another method's edge (a negative depth) can be inside a free sheet's gap. The screened hybrid's depths can be a few tenths of an eV too large, as its gap is mostly wider than G₀W₀'s and lacks spin–orbit coupling. A substrate or a dielectric would narrow the gap, and make donors and acceptors shallower. A carrier spreads over the cell if its mean weight on the outer half of the atoms is over 60% of that on all. A charge that is only such a carrier isn't counted, and a method that doesn't hold a charge has no value for its levels. A defect that is positive at mid-gap acts as a donor, and one that is negative as an acceptor, while a neutral one may still be a deep trap. There two charges are given where a level lies within 0.1 eV, and a neutral defect's spread carrier counts as given up. The screening length is 2π times the in-plane polarisability. One-electron levels are Kohn–Sham eigenvalues above that method's valence band, aligned by the far atoms with no charge correction. They're among the ten bands on either side of the last filled one, less those that spread over the cell. Without spin or spin–orbit coupling each holds two electrons. HSE06's solid reservoirs have r²SCAN+rVV10's cells, which are scaled to its own minimum unless they hold layers, chains or molecules. In a limit that is rich in one of the host's elements, the monolayer sets the other's, and no further compound is considered. A method in which the monolayer is unstable against its elements has no such limits. Heights count from the bent sheet, and nearest atoms are in Å from the defect's middle, with z along the normal. Moments are Hirshfeld's. A small v is a vacancy.", "notes": ["In HSE06 and r²SCAN+rVV10 neutral Ge_Se–v_Se is metastable, since the same atoms are lower as another defect, which is described at the end. No barrier between them was calculated, and no other neutral value is of that form.", "Ge_Se–v_Se(+2) bends or strains the whole cell, so its energy depends on the cell's size.", "Ge_Se–v_Se(+2) fits the model of its charge poorly, so its correction is less sure.", "Ge_Se–v_Se(+2) ended with another shape in rev-vdW-DF2 than it started with.", "Ge_Se–v_Se(+1) is counted, in r²SCAN+rVV10 and the runs that start from it, with another shape. There: One Ge lies 0.85 Å inwards and 1.03 Å sideways from a site of Se, with 1 Se at 2.48 Å and 3 Ge at 2.48, 2.60 and 2.72 Å. One Ge lies 0.37 Å inwards and 0.72 Å sideways from a site of Se, with 4 Ge at 2.48, 2.56, 2.66 and 2.77 Å. A site of Ge is empty. The sheet bends by 0.7 Å across the cell.", "Ge_Se–v_Se(+1) bends or strains the whole cell, so its energy depends on the cell's size.", "Ge_Se–v_Se(+1) ended with another shape in rev-vdW-DF2 than it started with.", "Ge_Se–v_Se(-1) bends or strains the whole cell, so its energy depends on the cell's size.", "Ge_Se–v_Se(-2) fits the model of its charge poorly, so its correction is less sure.", "In HSE06 the charge +1 is stable over less than 0.15 eV, which is within the method's error.", "In the screened hybrid the charge -2 is stable over less than 0.15 eV, which is within the method's error."], "host_values": {"lattice_constants_Å": {"HSE06": [3.798, 4.605], "r²SCAN+rVV10": [3.765, 4.633], "rev-vdW-DF2": [3.96, 4.285]}, "bonds_in_HSE06_Å": {"Ge–Se": [2.52, 2.57]}, "band_gap_eV": {"HSE06": 1.91, "screened hybrid": 2.65, "r²SCAN+rVV10": 1.61, "rev-vdW-DF2": 1.19, "r²SCAN+rVV10 with spin–orbit coupling": 1.57, "G₀W₀ from r²SCAN, on HSE06's structure": 2.65}, "valence_band_from_the_vacuum_eV": {"HSE06": -5.12, "screened hybrid": -5.51, "r²SCAN+rVV10": -4.99, "rev-vdW-DF2": -4.71, "r²SCAN+rVV10 with spin–orbit coupling": -4.97}, "static_screening_length_in_r²SCAN+rVV10_Å": 46.0, "carriers_trapped_by_the_perfect_sheet": {"about": "In the same cells and methods, the sheet with no defect was searched for a pair of holes or of electrons that traps itself, from joined atoms and broken bonds, and in HSE06 for a single carrier, from a few distortions. A positive depth means that they are lower trapped than in the band, and a negative one that the state is metastable. No barrier to trapping was calculated, and none of this was checked against a measurement.", "states": [{"carriers": "an electron", "structure_in_HSE06": "No bond is made or broken. The largest moment is 0.23 μB, on Ge.", "transition": "(0/-1)", "below_the_conduction_band_eV": {"HSE06": -0.34, "screened hybrid": 0.04}}, {"carriers": "two electrons", "structure_in_HSE06": "Of the host's atoms, these have drawn together: Ge–Ge from 3.94 to 2.61 Å, Ge–Se from 3.45 to 2.61 Å and Ge–Se from 3.45 to 2.74 Å. Of the host's atoms, these have drawn apart: Ge–Se from 2.57 to 3.12 Å, Ge–Se from 2.57 to 3.16 Å and Ge–Se from 2.57 to 3.47 Å. The sheet bends by 0.3 Å across the cell.", "transition": "(0/-2)", "below_the_conduction_band_eV": {"HSE06": -0.17, "screened hybrid": 0.22, "r²SCAN+rVV10": -0.33}}]}, "formation_energy_eV_per_formula_unit": {"HSE06": -0.36, "r²SCAN+rVV10": -0.17, "rev-vdW-DF2": -0.29}}, "formation_energy_when_neutral_eV": {"caution": "Some of these results are doubtful; see the notes after them.", "from diamond-structure Ge and solid Se (P3_121)": {"HSE06": 3.56, "r²SCAN+rVV10": 3.47, "rev-vdW-DF2": 3.55}, "Ge-rich": {"HSE06": 2.84, "r²SCAN+rVV10": 3.13, "rev-vdW-DF2": 2.96}, "Se-rich": {"HSE06": 3.92, "r²SCAN+rVV10": 3.63, "rev-vdW-DF2": 3.84}, "notes_on_the_results": {"caution": ["At the charge 0 the same atoms were 0.2 eV lower as another defect, in HSE06, which isn't counted. The defect bends or strains the whole cell, so its energies depend on the cell's size, and a substrate would change them."]}}, "energy_to_part_it_into_its_two_neutral_defects_eV": {"HSE06": 0.66, "r²SCAN+rVV10": 0.65, "rev-vdW-DF2": 0.54}, "charge_with_the_Fermi_level_at_mid_gap": {"HSE06": "0", "screened hybrid": "0", "r²SCAN+rVV10": "0", "rev-vdW-DF2": "0"}, "charges_stable_within_the_gap": {"HSE06": [1, 0, -1], "screened hybrid": [1, 0, -1, -2]}, "charge_transition_levels": [{"transition": "(+2/+1)", "caution": "Some of these results are doubtful; see the notes after them.", "from_the_vacuum_eV": {"HSE06": -5.63, "screened hybrid": -5.78, "r²SCAN+rVV10": -5.8, "rev-vdW-DF2": -5.6, "r²SCAN+rVV10 with spin–orbit coupling": -5.8}, "above_the_valence_band_eV": {"HSE06": -0.52, "screened hybrid": -0.26, "r²SCAN+rVV10": -0.81, "rev-vdW-DF2": -0.88, "r²SCAN+rVV10 with spin–orbit coupling": -0.83}, "below_the_conduction_band_eV": {"HSE06": 2.42, "screened hybrid": 2.92, "r²SCAN+rVV10": 2.42, "rev-vdW-DF2": 2.07, "r²SCAN+rVV10 with spin–orbit coupling": 2.4}, "notes_on_the_results": {"caution": ["At the charge +1, r²SCAN+rVV10 has another shape or spin than HSE06, and rev-vdW-DF2 starts from that."]}}, {"transition": "(+1/0)", "caution": "Some of these results are doubtful; see the notes after them.", "from_the_vacuum_eV": {"HSE06": -4.98, "screened hybrid": -5.04, "r²SCAN+rVV10": -5.06, "rev-vdW-DF2": -4.79, "r²SCAN+rVV10 with spin–orbit coupling": -5.05}, "above_the_valence_band_eV": {"HSE06": 0.13, "screened hybrid": 0.47, "r²SCAN+rVV10": -0.07, "rev-vdW-DF2": -0.08, "r²SCAN+rVV10 with spin–orbit coupling": -0.08}, "below_the_conduction_band_eV": {"HSE06": 1.77, "screened hybrid": 2.18, "r²SCAN+rVV10": 1.67, "rev-vdW-DF2": 1.27, "r²SCAN+rVV10 with spin–orbit coupling": 1.65}, "notes_on_the_results": {"caution": ["At the charge +1, r²SCAN+rVV10 has another shape or spin than HSE06, and rev-vdW-DF2 starts from that. At the charge 0 the same atoms were 0.2 eV lower as another defect, in HSE06, which isn't counted."]}}, {"transition": "(0/-1)", "caution": "Some of these results are doubtful; see the notes after them.", "from_the_vacuum_eV": {"HSE06": -3.75, "screened hybrid": -3.83, "r²SCAN+rVV10": -3.83, "rev-vdW-DF2": -3.98, "r²SCAN+rVV10 with spin–orbit coupling": -3.82}, "above_the_valence_band_eV": {"HSE06": 1.37, "screened hybrid": 1.68, "r²SCAN+rVV10": 1.16, "rev-vdW-DF2": 0.73, "r²SCAN+rVV10 with spin–orbit coupling": 1.15}, "below_the_conduction_band_eV": {"HSE06": 0.54, "screened hybrid": 0.98, "r²SCAN+rVV10": 0.44, "rev-vdW-DF2": 0.46, "r²SCAN+rVV10 with spin–orbit coupling": 0.42}, "notes_on_the_results": {"caution": ["At the charge 0 the same atoms were 0.2 eV lower as another defect, in HSE06, which isn't counted."]}}, {"transition": "(-1/-2)", "from_the_vacuum_eV": {"HSE06": -3.2, "screened hybrid": -3.19, "r²SCAN+rVV10": -3.19, "rev-vdW-DF2": -3.45, "r²SCAN+rVV10 with spin–orbit coupling": -3.19}, "above_the_valence_band_eV": {"HSE06": 1.91, "screened hybrid": 2.32, "r²SCAN+rVV10": 1.8, "rev-vdW-DF2": 1.26, "r²SCAN+rVV10 with spin–orbit coupling": 1.78}, "below_the_conduction_band_eV": {"HSE06": -0.01, "screened hybrid": 0.33, "r²SCAN+rVV10": -0.2, "rev-vdW-DF2": -0.07, "r²SCAN+rVV10 with spin–orbit coupling": -0.21}, "notes_on_the_results": {"caution": ["In HSE06 and the screened hybrid the perfect sheet's own level for trapped electrons is deeper than this one or within 0.2 eV of it, so in this step the defect holds them little better, if at all."]}}], "agreement_of_the_methods": "HSE06, r²SCAN+rVV10 and rev-vdW-DF2 agree on the sign of the formation energy from the elements, and span 0.09 eV, or 3% of the largest. HSE06, screened hybrid, r²SCAN+rVV10 and rev-vdW-DF2 agree on its charge at mid-gap. From the vacuum, the 4 functionals' (+2/+1) levels span 0.20 eV, or 10% of HSE06's gap. From the vacuum, the 4 functionals' (+1/0) levels span 0.27 eV, or 14% of HSE06's gap. From the vacuum, the 4 functionals' (0/-1) levels span 0.23 eV, or 12% of HSE06's gap. From the vacuum, the 4 functionals' (-1/-2) levels span 0.26 eV, or 14% of HSE06's gap.", "states": [{"charge": 2, "method": "HSE06", "net_spin_μB": 0, "structure": "One Ge lies 0.63 Å inwards and 0.97 Å sideways from a site of Se, with 3 Ge at 2.38, 2.70 and 2.72 Å and 1 Se at 2.48 Å. One Ge lies 0.78 Å from the sheet's middle plane, in a hollow, with 3 Ge at 2.38, 2.49 and 2.61 Å. A site of Ge is empty. A site of Se is empty, and around it Ge–Ge is 4.74 Å, against 3.94 Å in the perfect sheet. Of the host's atoms, these have drawn together: Ge–Se from 3.45 to 2.75 Å. The sheet bends by 0.6 Å across the cell.", "Bader_charges_e": ["Ge +0.16", "Ge +0.05"], "one_electron_levels_in_the_gap_eV": {"HSE06": ["1.16: empty, 78% on Ge, 22% on Se", "1.71: empty, 68% on Ge, 32% on Se"], "r²SCAN+rVV10 with spin–orbit coupling": ["0.55 (×2): empty", "1.26 (×2): empty", "1.39 (×2): empty"]}, "charge_correction_eV": 2.25, "nearest_atoms": ["Ge 1.19 0.41 0.14", "Ge -0.71 -1.01 0.29", "Se 0.05 1.97 -1.42", "Ge -0.20 -3.44 0.24", "Ge -1.98 -1.14 -1.98", "Ge 3.52 1.58 0.92", "Ge 1.49 -1.12 -2.06", "Ge -4.17 1.70 1.11", "Ge 3.52 -3.02 0.92", "Ge -3.90 -3.03 0.94", "Se -0.26 -3.09 -2.18", "Se -1.93 4.16 1.15", "Se 3.66 2.14 -1.51", "Se 1.77 4.26 0.94", "Se 5.31 -0.29 0.84", "Se -5.87 -0.18 0.99", "Se -3.83 1.92 -1.33", "Ge -1.92 3.67 -1.29", "Ge 1.77 3.87 -1.56"], "next_states_found": [{"higher_by_eV": {"HSE06": 0.08}, "net_spin_μB": 0, "structure": "One Ge lies 0.79 Å inwards and 0.88 Å sideways from a site of Se, with 1 Se at 2.45 Å and 3 Ge at 2.45, 2.62 and 2.65 Å. One Ge lies 0.45 Å outwards and 1.23 Å sideways from a site of Se, with 3 Ge at 2.45, 2.56 and 2.79 Å. From it, that site's other neighbours are 1 Ge at 4.15 Å. A site of Ge is empty. The sheet bends by 0.6 Å across the cell."}]}, {"charge": 1, "method": "HSE06", "net_spin_μB": 1, "structure": "One Ge lies 0.78 Å inwards and 0.62 Å sideways from a site of Se, with 3 Ge at 2.48, 2.58 and 2.63 Å and 1 Se at 2.53 Å. One Ge lies 0.20 Å outwards and 1.32 Å sideways from a site of Se, with 3 Ge at 2.48, 2.54 and 2.67 Å. From it, that site's other neighbours are 1 Ge at 4.19 Å. A site of Ge is empty. The sheet bends by 0.5 Å across the cell.", "largest_moments_μB": ["Ge 0.33", "Ge 0.22", "Ge 0.17", "Ge 0.06"], "Bader_charges_e": ["Ge +0.03", "Ge +0.07"], "one_electron_levels_in_the_gap_eV": {"HSE06": ["0.08: up, filled, 62% on Ge, 38% on Se", "1.85: up, empty, 66% on Ge, 34% on Se", "0.85: down, empty, 84% on Ge, 16% on Se"], "r²SCAN+rVV10 with spin–orbit coupling": ["0.29: empty", "1.04: empty", "1.08: empty", "1.50 (×2): empty"]}, "charge_correction_eV": 0.53, "nearest_atoms": ["Ge 1.70 -0.02 0.00", "Ge -0.39 -0.91 1.00", "Ge 3.77 1.32 0.93", "Se 0.55 1.80 -1.34", "Ge 0.23 -3.29 0.36", "Ge 2.10 -1.23 -2.25", "Ge -1.43 -1.04 -1.45", "Ge -3.71 1.64 1.18", "Ge 3.98 -3.05 0.83", "Se -1.46 4.09 1.17", "Ge -3.45 -3.10 1.10", "Se 2.24 4.20 0.96", "Se 4.11 2.05 -1.45", "Se 5.75 -0.41 0.80", "Ge -1.39 3.49 -1.26", "Se -3.37 1.83 -1.27", "Se 0.22 -2.99 -2.07", "Se -3.49 -2.51 -1.33", "Se -5.45 -0.20 1.10"], "next_states_found": [{"higher_by_eV": {"HSE06": 0.06}, "net_spin_μB": 1, "structure": "One Ge lies 0.87 Å inwards and 1.08 Å sideways from a site of Se, with 1 Se at 2.47 Å and 3 Ge at 2.49, 2.62 and 2.76 Å. One Ge lies 0.42 Å inwards and 0.72 Å sideways from a site of Se, with 4 Ge at 2.49, 2.57, 2.66 and 2.80 Å. A site of Ge is empty. The sheet bends by 0.7 Å across the cell."}]}, {"charge": 0, "method": "HSE06", "net_spin_μB": 0, "structure": "One Ge lies 0.93 Å inwards and 0.98 Å sideways from a site of Se, with 1 Se at 2.52 Å and 3 Ge at 2.53, 2.58 and 2.71 Å. One Ge lies 0.45 Å inwards and 0.66 Å sideways from a site of Se, with 4 Ge at 2.53, 2.55, 2.68 and 2.73 Å. A site of Ge is empty. The sheet bends by 0.7 Å across the cell.", "Bader_charges_e": ["Ge +0.05", "Ge -0.06"], "one_electron_levels_in_the_gap_eV": {"HSE06": ["0.19: filled, 77% on Ge, 23% on Se", "1.59: empty, 68% on Ge, 32% on Se"], "r²SCAN+rVV10 with spin–orbit coupling": ["0.18 (×2): filled", "1.16 (×2): empty"]}, "nearest_atoms": ["Ge 0.65 0.03 -0.34", "Ge -1.71 -0.75 0.11", "Ge -3.71 0.76 1.18", "Ge 2.79 1.21 0.83", "Se -0.22 1.89 -1.80", "Ge -2.32 -1.39 -2.29", "Ge 1.34 -1.29 -2.45", "Ge -0.67 -3.22 0.10", "Ge 3.19 -3.06 0.80", "Se -2.19 3.94 1.01", "Ge -4.19 -3.24 0.70", "Se 1.50 4.01 0.83", "Se 3.35 1.92 -1.50", "Se -3.97 1.60 -1.19", "Se 5.02 -0.47 0.77", "Se -5.91 -0.67 0.89", "Se -0.47 -3.16 -2.33", "Se -4.29 -2.93 -1.78"], "next_states_found": [{"higher_by_eV": {"HSE06": 0.12}, "net_spin_μB": 0, "structure": "One Ge lies 0.84 Å inwards and 0.61 Å sideways from a site of Se, with 3 Ge at 2.53, 2.57 and 2.63 Å and 1 Se at 2.59 Å. One Ge lies 0.38 Å beyond the sheet's outer plane of atoms, with 3 Ge at 2.48, 2.53 and 2.72 Å. A site of Ge is empty. A site of Se is empty, and around it Ge–Ge is 4.27 Å, against 3.94 Å in the perfect sheet. The sheet bends by 0.5 Å across the cell."}, {"higher_by_eV": {"HSE06": 0.12}, "net_spin_μB": 0, "structure": "One Ge lies 0.87 Å inwards and 0.78 Å sideways from a site of Se, with 1 Se at 2.54 Å and 3 Ge at 2.56 (×2) and 2.67 Å. One Ge lies 0.47 Å outwards and 1.20 Å sideways from a site of Se, with 3 Ge at 2.54, 2.56 and 2.83 Å. From it, that site's other neighbours are 1 Ge at 3.02 Å. A site of Ge is empty. Around a taken site of Se, Ge–Ge has closed from 3.94 to 3.45 Å. The sheet bends by 0.6 Å across the cell."}]}, {"charge": -1, "method": "HSE06", "net_spin_μB": 1, "structure": "One Ge lies 0.82 Å inwards and 1.07 Å sideways from a site of Se, with 1 Se at 2.53 Å and 3 Ge at 2.56, 2.60 and 2.72 Å. One Ge lies 0.15 Å inwards and 0.55 Å sideways from a site of Se, with 4 Ge at 2.54, 2.56, 2.68 and 2.77 Å. A site of Ge is empty. The sheet bends by 0.5 Å across the cell.", "largest_moments_μB": ["Ge 0.39", "Ge 0.16", "Se 0.08", "Ge 0.06", "Ge 0.05"], "Bader_charges_e": ["Ge +0.04", "Ge -0.19"], "one_electron_levels_in_the_gap_eV": {"HSE06": ["0.19: up, filled, 74% on Ge, 26% on Se", "0.63: up, filled, 70% on Ge, 30% on Se", "0.09: down, filled, 57% on Ge, 43% on Se", "0.27: down, filled, 73% on Ge, 27% on Se", "1.52: down, empty, 76% on Ge, 24% on Se"], "r²SCAN+rVV10 with spin–orbit coupling": ["0.10: filled", "0.22: filled", "0.28: filled", "0.62: filled", "1.23: empty"]}, "charge_correction_eV": 0.6, "nearest_atoms": ["Ge 0.60 0.01 -0.08", "Ge -1.76 -0.72 0.60", "Ge -3.78 0.97 1.09", "Ge 2.81 1.19 0.97", "Se -0.21 1.82 -1.65", "Ge -2.19 -1.39 -1.82", "Ge 1.38 -1.33 -2.16", "Ge -0.45 -3.15 0.38", "Ge -4.06 -3.23 0.85", "Se -2.19 3.95 1.03", "Ge 3.25 -3.44 1.05", "Se 1.52 4.02 0.89", "Se 5.03 -0.51 0.92", "Se 3.36 1.86 -1.38", "Se -5.91 -0.60 0.95", "Se -4.05 1.71 -1.31", "Se 3.29 -2.86 -1.41"]}, {"charge": -2, "method": "HSE06", "net_spin_μB": 0, "structure": "One Ge lies 0.77 Å inwards and 1.07 Å sideways from a site of Se, with 1 Se at 2.55 Å and 3 Ge at 2.62, 2.65 and 2.72 Å. One Ge lies 0.38 Å outwards and 0.63 Å sideways from a site of Se, with 4 Ge at 2.63, 2.66 (×2) and 2.70 Å. A site of Ge is empty. Of the host's atoms, these have drawn apart: Ge–Se from 2.57 to 3.24 Å. The sheet bends by 0.4 Å across the cell.", "Bader_charges_e": ["Ge +0.01", "Ge -0.21"], "one_electron_levels_in_the_gap_eV": {"HSE06": ["0.12: filled, 52% on Ge, 48% on Se", "0.31: filled, 74% on Ge, 26% on Se", "0.69: filled, 72% on Ge, 28% on Se"], "r²SCAN+rVV10 with spin–orbit coupling": ["0.15 (×2): filled", "0.32 (×2): filled", "0.70 (×2): filled"]}, "charge_correction_eV": 2.38, "nearest_atoms": ["Ge 0.56 -0.02 0.06", "Ge -1.71 -0.76 1.24", "Ge -3.77 0.97 1.04", "Ge 2.80 1.18 1.02", "Se -0.22 1.77 -1.59", "Ge -2.14 -1.19 -1.35", "Ge 1.35 -1.34 -2.05", "Ge -0.50 -2.97 0.49", "Ge -4.04 -3.15 1.00", "Se -2.20 3.94 1.01", "Se 1.50 4.05 0.90", "Ge 3.23 -3.52 1.16", "Se 5.01 -0.50 0.98", "Se 3.35 1.86 -1.34", "Se -5.95 -0.54 1.03", "Se -4.07 1.68 -1.39", "Se 3.26 -2.90 -1.28", "Se -0.42 -3.13 -2.03"], "next_states_found": [{"higher_by_eV": {"HSE06": 0.11}, "net_spin_μB": 0, "structure": "One Ge lies 0.63 Å inwards and 0.85 Å sideways from a site of Ge, with 2 Ge at 2.43 and 2.46 Å and 1 Se at 2.46 Å. One Ge lies 0.28 Å inwards and 0.76 Å sideways from a site of Se, with 2 Ge at 2.43 and 2.77 Å and 1 Se at 2.59 Å. One Ge lies 0.32 Å outwards and 0.29 Å sideways from a site of Se, with 4 Ge at 2.46, 2.60, 2.65 and 2.80 Å. A site of Ge is empty, and around it Se–Se is 4.04 Å, against 3.79 Å in the perfect sheet. The sheet bends by 0.4 Å across the cell."}]}], "lowest_neutral_shapes_of_the_search": [{"method": "r²SCAN+rVV10, roughly, in the small cell", "above_the_lowest_eV": 0.0, "net_spin_μB": 0, "structure": "One Ge lies 0.81 Å inwards and 0.97 Å sideways from a site of Se, with 3 Ge at 2.53, 2.57 and 2.72 Å and 1 Se at 2.54 Å. One Ge lies 0.38 Å inwards and 0.62 Å sideways from a site of Se, with 4 Ge at 2.54 (×2) and 2.77 (×2) Å. A site of Ge is empty. The sheet bends by 0.3 Å across the cell."}, {"method": "r²SCAN+rVV10, roughly, in the small cell", "above_the_lowest_eV": 0.03, "net_spin_μB": 0, "structure": "One Ge lies 0.60 Å inwards and 0.74 Å sideways from a site of Se, with 3 Ge at 2.51, 2.57 and 2.73 Å and 1 Se at 2.71 Å. One Ge lies 0.60 Å inwards and 0.74 Å sideways from a site of Se, with 3 Ge at 2.51, 2.58 and 2.73 Å and 1 Se at 2.70 Å. A site of Ge is empty. The sheet bends by 0.3 Å across the cell."}, {"method": "r²SCAN+rVV10, roughly, in the small cell", "above_the_lowest_eV": 0.23, "net_spin_μB": 0, "structure": "One Ge lies 0.67 Å inwards and 1.30 Å sideways from a site of Se, with 1 Se at 2.51 Å and 3 Ge at 2.53, 2.56 and 2.81 Å. One Se lies 1.14 Å outwards and 0.15 Å sideways from a site of Se, with 2 Ge at 2.36 and 2.42 Å. From it, that site's other neighbours are 1 Ge at 4.12 Å. One Ge lies 0.79 Å inwards and 1.32 Å sideways from a site of Se, with 2 Se at 2.42 and 2.54 Å and 2 Ge at 2.53 and 2.66 Å. One Ge lies 0.31 Å inwards and 0.29 Å sideways from a site of Se, with 3 Ge at 2.41, 2.56 and 2.63 Å. A site of Ge is empty. A site of Ge is empty. The sheet bends by 0.2 Å across the cell."}], "the_same_neutral_atoms_as_another_defect": {"lower_by_eV": {"HSE06": 0.18, "r²SCAN+rVV10": 0.18}, "method": "HSE06", "net_spin_μB": 0, "structure": "One Ge lies 0.22 Å inwards and 0.75 Å sideways from a site of Se, with 3 Ge at 2.52, 2.58 and 2.61 Å and 1 Se at 2.57 Å. One Ge lies 0.80 Å inwards and 0.55 Å sideways from a site of Se, with 3 Ge at 2.53, 2.57 and 2.63 Å and 1 Se at 2.54 Å. One Ge lies 0.83 Å beyond the sheet's outer plane of atoms, in a hollow, with 3 Ge at 2.48 and 2.52 (×2) Å. A site of Ge is empty, and around it Se–Se is 3.77 Å, against 3.80 Å in the perfect sheet. A site of Ge is empty. The sheet bends by 0.5 Å across the cell."}, "run_times": ["r²SCAN+rVV10 single point in our DFT code (48 atoms): 20 s on 4 vCPUs (AMD EPYC).", "r²SCAN+rVV10 rough relaxations of the search, up to eight in turn, in our DFT code, 18 runs (47 atoms): 130 to 1,635 s each on 4 vCPUs (AMD EPYC 9755).", "relaxations with a learned potential, and not DFT (47 atoms): 7 s on one shared H100.", "r²SCAN+rVV10 single point in our DFT code, 7 runs (99 to 100 atoms): 39 to 199 s each on 16 vCPUs (AMD EPYC, AMD EPYC 9755).", "r²SCAN+rVV10 relaxation in our DFT code, 14 runs (99 atoms): 181 to 698 s each on 16 vCPUs (AMD EPYC 9755).", "HSE06 single point in our DFT code (100 atoms): 10 s on one H200.", "HSE06 relaxation in our DFT code, 21 runs (99 atoms): 14 to 37 s each on one H100.", "r²SCAN+rVV10 search for a lower electronic state in our DFT code, 8 runs (99 atoms): 336 to 812 s each on 16 vCPUs (AMD EPYC 9755).", "HSE06 search for a lower electronic state in our DFT code, 7 runs (99 atoms): 32 to 43 s each on one H100.", "screened hybrid single point in our DFT code (100 atoms): 30 s on one H200.", "screened hybrid single point with a search for a lower electronic state in our DFT code, 5 runs (99 atoms): 48 to 105 s each on one H100.", "rev-vdW-DF2 single point in our DFT code (100 atoms): 35 s on 16 vCPUs (AMD EPYC).", "rev-vdW-DF2 relaxation with a search for a lower electronic state in our DFT code, 5 runs (99 atoms): 206 to 672 s each on 16 vCPUs (AMD EPYC 9755).", "r²SCAN+rVV10 spin–orbit single point in our DFT code (100 atoms): 13 s on one H200.", "r²SCAN+rVV10 spin–orbit single point with a search for a lower electronic state in our DFT code, 5 runs (99 atoms): 12 to 40 s each on one H100."]}